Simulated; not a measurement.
{"formula": "Rb2NaPaS4", "space_group": "P2/m", "property": "Bader charges", "method": {"name": "r²SCAN+rVV10, with Bader's analysis of the density", "program": "our DFT code", "known_error": "In our tests on over 100 crystals, our DFT code's and VASP's mean charges of an element differed by 0.01 e in the median, and by about 0.3 e at most, in perchlorates, where our DFT code's match a calculation with all the electrons."}, "notes": ["A Bader charge is not an oxidation state: in a salt it's usually smaller, and in an alloy it also counts how the atoms share the space.", "Our own script averages the atoms' charges, and gives any maximum of the density on a bond between two like atoms of a non-metal or metalloid to those atoms.", "The values leave out spin–orbit coupling.", "The remaining notes are on the crystal's structure and ground state.", "Few compounds of Pa have been made, so a missing competing phase is likelier than usual.", "The gap in r²SCAN+rVV10 is typically 20 to 30% too narrow, by our tests.", "With spin–orbit coupling a gap in r²SCAN+rVV10 is usually too narrow, so it needn't be nearer the real one than the gap without."], "values": {"mean_charges_e": {"Rb": 0.8, "Na": 0.86, "Pa": 2.35, "S": -1.2}, "mean_basin_volumes_Å3": {"Rb": 27.9, "Na": 9.3, "Pa": 19.2, "S": 34.2}}, "structure": {"cell": {"a": 7.056, "b": 4.163, "c": 7.88, "beta": 107.2}, "sites": [["Rb", "1a", 0, 0, 0], ["Rb", "1e", 0.5, 0.5, 0], ["Na", "1f", 0, 0.5, 0.5], ["Pa", "1g", 0.5, 0, 0.5], ["S", "2m", 0.2666, 0, 0.6941], ["S", "2n", 0.2883, 0.5, 0.309]], "relaxed_in": "r²SCAN+rVV10", "starting_structure": "a calculated one from the Alexandria database"}, "ground_state": {"method": "r²SCAN+rVV10", "program": "our DFT code", "energy_above_hull_meV_per_atom": 20, "magnetic_order": "none"}, "run_times": {"this_property": ["Our DFT code, r²SCAN+rVV10 single point with Bader charges (8 atoms, 168 k-points): 29 s on 4 vCPUs (Intel Xeon)."]}}